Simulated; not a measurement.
{"fragment": "SiH3CH3", "formula": "SiCH6", "covered_by": "N(CH3)2*, 5 in the cell, or 3.7 a nm²", "face": "C54-TiSi₂(111)", "about": "Part of a network of reactions for the thermal atomic layer deposition of TiSi2 on itself. The slab was cut from the crystal at rev-vdW-DF2's lattice (a = 4.805, b = 8.267, c = 8.541 Å), and is 6.9 Å thick, with its lowest 42% of atoms held and Si outermost. In rev-vdW-DF2 it had the lowest surface energy of 26 endings of 9 low-index faces that aren't polar, each in its smallest cell, at chemical potentials midway between those of the film's equilibria with its two neighbouring solids. In rev-vdW-DF2's tests of this slab with Cl, CO and an adatom, a finer k-mesh than the energies' moved an energy of adsorption by up to 0.01 eV (1.1%), a wider cell (where the site was the same) by 0.006 eV (0.5%), and more held layers by 0.04 eV (3.5%), where the percentages are of those energies' mean size. The film is taken to be this form of the crystal, though it may grow in another, or be amorphous.", "method": "Plane-wave PAW DFT in our DFT code. rev-vdW-DF2 made the structures and vibrations, from starts that learned potentials proposed, and r²SCAN+rVV10, optB88-vdW and RPBE are single points on those structures. optB88-vdW is close kin to rev-vdW-DF2, so their agreement shows little. RPBE has no dispersion, so it binds large fragments too weakly, to the slab and to each other. A star marks what is adsorbed. Energies are electronic, with no zero-point energy unless they say so. PET-MAD ran with D3 dispersion. The slab is Ti24Si48, with its lowest 30 atoms held, in a cell of 1.36 nm² by 27.5 Å, with a dipole correction. Its k-mesh is 2×2 shifted for structures and 3×3 for energies, which are extrapolated from a Gaussian smearing of 0.2 eV. Each energy had a search for lower electronic states. rev-vdW-DF2's also tested for a magnet, and the other methods have spin only where it found one. In a bond or a structure the slab's atoms are marked (s) and the layer's (l), and z is from the slab's highest atom under the layer alone. Atoms count as bonded within 1.22 times the sum of their covalent radii plus 0.1 Å, and hollows of different stacking aren't told apart. Wavenumbers are with the slab held still, so by the reduced mass the stretch of a bond to one of its atoms is too low, by up to about half where that atom is much the lighter. The layer is held still too, so the stretch of a heavy atom's bond to one of its light atoms can be several times too low. The layer's copies are spectators, and whatever the equation names is added to them. Every structure has that same count, which stay whole on the slab but are arranged anew, and its energy is taken against the layer alone, as its own search arranged it, which needn't be the lowest way. What is added can squeeze the spectators into the rest of a small cell, which can cost more than on a wide face at this coverage. Only a metal atom that is added, bare or in a complex, may bond to spectators, and not if one of its ligands is their like. Any other bond to one counts as another species, and so as another step. Whether such a layer would form, or last at a process's temperature, isn't tested here.", "the_layer_alone_in_rev-vdW-DF2": {"copies_by_their_bonds": {"N to 1 Si and 1 Ti": 3, "N to 1 Si": 2}}, "known_errors": ["Against 9 binding energies of H, O and small molecules on Ru, Rh and Ir, derived from measurements, the mean absolute error was 0.33 eV (29% of the mean size) in rev-vdW-DF2, 0.49 (43%) in r²SCAN+rVV10, 0.33 (29%) in optB88-vdW and 0.29 (25%) in RPBE. In rev-vdW-DF2, all of them were too strong. RPBE's error is mostly that of NH₃ and two alkanes, which it binds too weakly or not at all. In rev-vdW-DF2, 7 differences between them of over 0.2 eV (0.61 on average) were 25% off, and 100% had the right sign. So rev-vdW-DF2 missed our pass mark (0.2 eV and 25%, with differences under 50% off and 85% right in sign). Trends between faces are barely tested. No measured case had a halogen, a precursor or a large ligand, or was on Mo or a compound.", "That check is of clean faces. Among spectators only two values were checked, water's binding among O on Ru and CO's barrier to burning among O on Rh (with 0.44 of a layer, against the measured 0.5), and the mean absolute error was 0.18 eV (20% of the mean size) in rev-vdW-DF2, 0.33 (37%) in r²SCAN+rVV10, 0.18 (21%) in optB88-vdW and 0.27 (30%) in RPBE. These are too few for a pass.", "A lower arrangement may exist. A fragment that is no step's reactant has seldom had such a start.", "Of 161 random states and tops on covered faces, a search twice as long from another seed found one lower by over 0.1 eV for 29 (18%), by 1.12 eV at most, and only a higher one for 25. It found one for 1 of the 2 that had none.", "In 14 random cases with no spin in the narrower cells, VASP's r²SCAN+rVV10 gave the saddles' heights over their two ends within 0.008 eV of this program's on average (1.0% of their mean size), and 0.04 eV at worst."], "search": "The learned potential PET-MAD relaxed 56 starts, and then 32 changes to the lowest. The starts brought the free molecule down onto the layer or into a hole in it, or took its poses from the clean face, so a lower form may lie behind a barrier. Some were set aside, as it bonded to a spectator (1 start). Another learned potential relaxed the lowest again. DFT relaxed 5 of the proposed structures.", "reaction": "SiH3CH3(g) → SiH3CH3*", "its_energy_eV": {"covered": {"rev-vdW-DF2": -0.3, "r²SCAN+rVV10": -0.29, "optB88-vdW": -0.4, "RPBE": 0.15, "range": "0.55 eV, 193% of their mean size (0.11 eV without RPBE)", "signs": "differ, but only by RPBE's"}, "clean": {"rev-vdW-DF2": -0.43, "r²SCAN+rVV10": -0.45, "optB88-vdW": -0.43, "RPBE": 0.19}}, "rise_from_the_clean_face_eV": {"rev-vdW-DF2": 0.13, "r²SCAN+rVV10": 0.16, "optB88-vdW": 0.02, "RPBE": -0.04, "range": "0.20 eV, of values near zero (0.14 eV without RPBE)", "signs": "differ, but only by RPBE's"}, "in_rev-vdW-DF2": {"bonded": "it lies clear of the slab", "bonded_on_the_clean_face": "Si to 1 Ti; H to 1 Ti", "bonds_to_the_slab_Å": "none, and the nearest contact is 3.06 Å", "own_bonds_Å": {"C1–H2": 1.1, "C1–H3": 1.1, "C1–H4": 1.1, "C1–Si5": 1.88, "Si5–H6": 1.49, "Si5–H7": 1.49, "Si5–H8": 1.49}, "bader_charge_e": -0.01, "bader_charges_e": {"C1": -0.72, "H2": 0.02, "H3": 0.01, "H4": 0.01, "Si5": 2.66, "H6": -0.66, "H7": -0.67, "H8": -0.67}, "work_function_eV": {"the_layer_alone": 3.29, "with_it": 3.41}, "wavenumbers_cm-1": "37 50 61 66 85 106 228 512 517 683 860 862 915 932 935 1242 1407 1409 2154 2155 2156 2932 3004 3020", "to_the_nearest_spectators_Å": ["H6–H(l) 2.49", "H8–H(l) 2.56", "H3–H(l) 2.69"], "structure_Å": "C1 0.00 0.00 3.81; H2 0.12 -0.10 2.72; H3 -1.03 -0.31 4.07; H4 0.11 1.06 4.07; Si5 1.25 -1.05 4.73; H6 2.65 -0.63 4.41; H7 1.06 -0.91 6.21; H8 1.11 -2.49 4.38; H(l) 3.31 1.22 2.88; H(l) -0.52 -3.99 3.08; H(l) -2.73 0.42 2.11"}, "notes": ["SiH3CH3* is bound differently on the clean face (Si to 1 Ti; H to 1 Ti), so the two faces' values are of unlike states."], "run_times": ["a search for a fragment's layers with the learned potential PET-MAD (180 atoms): 5,243 s on 16 vCPUs (AMD EPYC).", "anneals by molecular dynamics, and relaxations with a learned potential, and not DFT (117 atoms): 127 s on one shared H100.", "relaxations with a learned potential, and not DFT, 2 runs (117 to 125 atoms): 2 to 4 s each on one shared H100.", "rev-vdW-DF2 relaxation of a slab in our DFT code, 9 runs (117 to 125 atoms): 95 to 816 s each on 16 vCPUs (AMD EPYC, Intel Xeon).", "rev-vdW-DF2 single point on a slab in our DFT code, with a search for lower electronic states, 4 runs (117 to 125 atoms): 24 to 575 s each on 16 vCPUs (AMD EPYC, Intel Xeon).", "a search for a fragment's poses with the learned potential PET-MAD (80 atoms): 201 s on 16 vCPUs (AMD EPYC).", "a search for a fragment's poses among spectators with the learned potential PET-MAD (125 atoms): 593 s on 16 vCPUs (AMD EPYC).", "r²SCAN+rVV10 single point on a slab in our DFT code, with a search for lower electronic states, 2 runs (117 to 125 atoms): 188 to 289 s each on 16 vCPUs (AMD EPYC, Intel Xeon).", "optB88-vdW single point on a slab in our DFT code, with a search for lower electronic states, 2 runs (117 to 125 atoms): 54 to 151 s each on 16 vCPUs (AMD EPYC, Intel Xeon).", "RPBE single point on a slab in our DFT code, with a search for lower electronic states, 2 runs (117 to 125 atoms): 34 to 59 s each on 16 vCPUs (AMD EPYC, Intel Xeon).", "rev-vdW-DF2 force constants of an adsorbate by finite differences in our DFT code, 2 runs (125 atoms): 358 to 735 s each on 16 vCPUs (AMD EPYC, Intel Xeon)."]}